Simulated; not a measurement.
{"formula": "Sr2TiO4", "space_group": "I4/mmm", "property": "surface energy and band edges", "of": {"face": "(0 0 1)", "termination": "O, with Sr at 0.16 Å beneath it as cut"}, "method": {"name": "r²SCAN on a slab, with HSE06 for the band edges that are marked so", "program": "dft", "known_error": "In our tests on ten faces, ionisation energies were on average 0.4 eV off in HSE06 and 0.8 in r²SCAN, and up to 1.1 and 1.7 too low (MgO), and seven faces' affinities 0.3 and 0.4 eV off on average, and up to 0.9 and 1.2; the surface energy is untested."}, "notes": ["The cut breaks 13.2 Sr–O (2.48 Å) bonds per nm², for the two new faces together.", "The slab is bare and stoichiometric. A learned potential (PET-OMat) chose its cut and starting positions, from which r²SCAN relaxed it, with its middle held. A reconstruction may have been missed.", "The remaining notes are on the crystal's structure and ground state.", "The gap in r²SCAN is typically 20 to 30% too narrow, by our tests."], "caution": "The crystal's structure or ground state is in some doubt; see the notes after the results.", "structure": {"cell": {"a": 3.889, "c": 12.586}, "sites": [["Sr", "4e", 0, 0, 0.3547], ["Ti", "2a", 0, 0, 0], ["O", "4c", 0, 0.5, 0], ["O", "4e", 0, 0, 0.1578]], "relaxed_in": "r²SCAN", "starting_structure": "a measured one from the Crystallography Open Database", "slab": {"atoms": 21, "thickness_A": 18.9, "surface_cell": {"a": 3.89, "b": 3.89, "gamma": 90.0}}}, "values": {"surface_energy_J_per_m2": 0.76, "ionisation_energy_eV": 4.08, "electron_affinity_eV": 1.65, "ionisation_energy_hse06_eV": 4.73, "electron_affinity_hse06_eV": 1.21, "gap_at_face_eV": 2.43, "tensile_surface_stress_averaged_over_directions_N_per_m": 1.4, "outer_atoms_move_out_from_slab_middle_A": {"O": -0.02}}, "ground_state": {"method": "r²SCAN", "program": "dft", "energy_above_hull_meV_per_atom": 0, "magnetic_order": "none"}, "notes_on_the_results": {"notes": ["The remaining notes are on the crystal's structure and ground state.", "Learned potentials relaxed some other structures of this formula and put them higher, and DFT didn't calculate them, so one may still be lower."]}, "run_times": {"this_property": ["The learned potential PET-OMat, first guess at the structure, which DFT may not use (7 atoms): 10 s on 4 vCPUs (Intel Xeon).", "The learned potential PET-OMat, screening and relaxations of candidate slabs, 3 runs (at most 128 atoms): from 40 s (1 face) to 6.0 min (13 faces) on 16 vCPUs (AMD EPYC), summing to 7.9 min.", "r²SCAN relaxation in a fixed cell, 2 runs (25 k-points, cell with vacuum): 21 s (14 atoms, 5 steps) and 32 s (21 atoms, 3 steps) on 4 vCPUs (AMD EPYC).", "r²SCAN relaxation in a fixed cell, 4 runs (9 k-points, cell with vacuum): from 73 s (28 atoms, 6 steps) to 6.4 min (84 atoms, 8 steps) on 16 vCPUs, summing to 14 min.", "r²SCAN single point, 8 runs: from 6 s (7 atoms, 144 k-points) to 50 s (28 atoms, 9 k-points, cell with vacuum) on 4 vCPUs, summing to 2.7 min.", "r²SCAN single point, 4 runs (cell with vacuum): from 26 s (56 atoms, 4 k-points) to 59 s (84 atoms, 9 k-points) on 16 vCPUs, summing to 2.5 min.", "r²SCAN single point with band energies, 3 runs (cell with vacuum): from 17 s (21 atoms, 36 k-points, bands at 23 k-points) to 3.4 min (84 atoms, 9 k-points, bands at 20 k-points) on 16 vCPUs, summing to 5.2 min.", "r²SCAN single point with band energies, 2 runs (7 atoms, bands at 1 k-point): 3 s (64 k-points) and 6 s (147 k-points) on 4 vCPUs.", "HSE06 single point with band energies (7 atoms, 147 k-points, bands at 4 k-points): 87 s on 16 vCPUs (Intel Xeon).", "HSE06 single point, 3 runs (cell with vacuum): from 36 s (14 atoms, 16 k-points) to 15 min (56 atoms, 4 k-points) on 16 vCPUs, summing to 19 min.", "Together these used 14 vCPU-hours.", "These runs were for 3 cuts of its faces together."]}}